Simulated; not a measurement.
{"formula": "Sc2VO4(AsO4)", "space_group": "I-4m2", "property": "refractive index and optical absorption", "method": {"name": "r²SCAN by independent particles, moved to HSE06's gap, without excitons, local fields, phonons or spin–orbit coupling", "program": "dft", "known_error": "In our tests on 54 crystals with direct gaps over 1.2 eV, it missed the refractive index measured below the gap by 3% on average, while Abbe numbers were about a quarter too high, and absorption near the edge was often only half the measured."}, "notes": ["The onsets share the error of HSE06's gap. In our tests on 35 oxides of early transition metals to which it gave over 4 eV, HSE06's gap was always wider than the measured one, mostly an edge of absorption, by 1.0 eV on average.", "The remaining notes are on the crystal's structure and ground state.", "In our tests on thirteen oxides of pentavalent V, the gap in r²SCAN was from 13% narrower than the measured one to 30% wider, and more often wider."], "structure": {"cell": {"a": 6.753, "c": 6.119}, "sites": [["Sc", "2a", 0, 0, 0], ["Sc", "2c", 0, 0.5, 0.25], ["V", "2b", 0, 0, 0.5], ["As", "2d", 0, 0.5, 0.75], ["O", "8i", 0.1915, 0, 0.6806], ["O", "8i", 0.3123, 0, 0.0687]], "relaxed_in": "r²SCAN", "starting_structure": "a calculated one, made by putting other elements into a structure from the Materials Project or the Crystallography Open Database and relaxing it with the learned potential PET-OMat"}, "values": {"refractive_index_at_long_wavelengths": 2.02, "electronic_permittivity": 4.1, "refractive_index_at_589_nm": 2.07, "refractive_index_at_589_nm_by_polarisation": {"across c": 2.01, "along c": 2.18}, "birefringence_at_long_wavelengths": 0.155, "birefringence_at_589_nm": 0.167, "abbe_number": 31, "onset_of_direct_absorption_at_1_per_μm_eV": 4.81, "onset_above_band_gap_eV": 0.04, "onset_of_direct_absorption_at_10_per_μm_eV": 5.3, "direct_absorption_at_589_nm_per_μm": 0, "efficiency_of_an_ideal_solar_cell_0.5_μm_thick_by_direct_absorption_percent": 0.0}, "ground_state": {"method": "r²SCAN", "program": "dft", "energy_above_hull_meV_per_atom": 1, "magnetic_order": "none"}, "notes_on_the_results": {"notes": ["Every transition is moved up by 1.22 eV, which makes the least direct gap 4.77 eV, as in HSE06. That is also its band gap.", "The transition across r²SCAN's least direct gap, at Γ, is weak: its Kane energy 2|p|²/m is 0.31 eV, as a mean over polarisations (0.00 across c and 0.93 along c). The first transition at that point whose mean Kane energy is 1 eV or more lies 1.48 eV higher.", "Some polarisation reaches 1 per μm at 4.78 eV, and at 5.12 eV all of them do, a spread of 0.34 eV. By axis, it is first reached at 5.12 eV across c and 4.78 eV along c.", "Up to 12 eV, the mean ε₂, smoothed, has peaks of 3.7 at 5.8 eV, 7.9 at 8.5 eV and 3.0 at 11.1 eV."]}, "run_times": {"this_property": ["HSE06 single point (12 atoms, 32 k-points): 7 s on 16 vCPUs (AMD EPYC).", "r²SCAN single point with independent-particle optics, 2 runs (12 atoms, 5×5×5 k-mesh): 10 s (1 k-point for the optics, 35 empty bands) and 61 s (48 empty bands) on 4 vCPUs (AMD EPYC).", "Together these used 6.6 vCPU-minutes."]}}